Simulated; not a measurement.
{"formula": "CH7NO", "space_group": "Pbca", "property": "band gap", "method": {"name": "HSE06, without phonons or spin–orbit coupling, but for the values that name the coupling", "program": "dft", "known_error": "In our tests on crystals of molecules or rare-gas atoms, HSE06's gap was 2 to 4.6 eV narrower than our G₀W₀'s and 3.8 narrower than one measured band gap, though 0.3 above one edge of absorption."}, "structure": {"cell": {"a": 7.348, "b": 10.694, "c": 7.517}, "sites": [["C", "8c", 0.2164, 0.2342, 0.0491], ["H", "8c", 0.0518, 0.0519, 0.3224], ["H", "8c", 0.061, 0.5598, 0.6743], ["H", "8c", 0.078, 0.1997, 0.0262], ["H", "8c", 0.1065, 0.5405, 0.3311], ["H", "8c", 0.1506, 0.0902, 0.6037], ["H", "8c", 0.1918, 0.6838, 0.9601], ["H", "8c", 0.2454, 0.7122, 0.1864], ["O", "8c", 0.2306, 0.1357, 0.5139], ["N", "8c", 0.0261, 0.0101, 0.7471]], "relaxed_in": "r²SCAN+rVV10", "starting_structure": "a measured one, of the deuterated compound, from the Crystallography Open Database"}, "values": {"band_gap_eV": 6.9, "gap_type": "direct", "valence_top_at": "Γ", "conduction_bottom_at": "Γ", "least_direct_gap_eV": 6.9, "band_gap_with_spin_orbit_eV": 6.9}, "ground_state": {"method": "r²SCAN+rVV10", "program": "dft", "energy_above_hull_meV_per_atom": 82, "band_gap_eV": 5.61, "magnetic_order": "none"}, "notes_on_the_results": {"notes": ["Spin–orbit coupling doesn't change the gap in r²SCAN on this structure, and so is taken not to change HSE06's.", "The remaining notes are on the crystal's structure and ground state.", "Its volume ends 8% smaller than in the measured structure from which it began. The calculation leaves out thermal and zero-point expansion."]}, "run_times": {"this_property": ["HSE06 single point with band energies (80 atoms, 8 k-points, bands at 4 k-points): 73 s on 16 vCPUs (Intel Xeon).", "r²SCAN single point, 2 runs (80 atoms): 6 s (3×3×3 k-mesh) and 19 s (72 k-points) on 16 vCPUs (Intel Xeon).", "r²SCAN single point with band energies, 2 runs (80 atoms, 3×3×3 k-mesh): 9 s (bands at 4 k-points) and 23 s (bands at 42 k-points) on 16 vCPUs (Intel Xeon).", "r²SCAN+SOC single point with band energies (80 atoms, 3×3×3 k-mesh, with a search for the band edges over many further k-points): 35 s on 16 vCPUs (Intel Xeon).", "Together these used 44 vCPU-minutes.", "Of these, the runs added for a study of the band edges with spin–orbit coupling (methods run: r²SCAN, r²SCAN+SOC) used 25 vCPU-minutes.", "A calculation may also rest on runs that weren't added for it."]}}